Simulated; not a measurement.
{"formula": "TiNi4P2", "space_group": "P4_2/mnm", "property": "magnetic moments under pressure", "method": {"name": "r²SCAN, from cells of slightly less and more volume with the shape and atoms relaxed, at 0 K", "program": "dft", "known_error": "In our tests of r²SCAN on three strongly magnetic metals, the net moment's fall with pressure was within 12% of the measured one in two of them, but three times too small in YFe₂, and in 29 crystals whose d ln m/d ln V was 1 or more, another meta-GGA found no magnetic order in half, and typically differed by a factor of two in the rest."}, "caution": "The crystal's structure or ground state is in some doubt; see the notes after the results.", "values": {"log_moment_slope_with_log_volume": 7.19, "hydrostatic_bulk_modulus_GPa": 207}, "structure": {"cell": {"a": 6.785, "c": 3.506}, "sites": [["Ti", "2a", 0, 0, 0], ["Ni", "8i", 0.1694, 0.581, 0], ["P", "4f", 0.2778, 0.2778, 0]], "relaxed_in": "r²SCAN", "starting_structure": "a calculated one, made by putting other elements into a structure from the Materials Project or the Crystallography Open Database and relaxing it with the learned potential PET-OMat"}, "ground_state": {"method": "r²SCAN", "program": "dft", "energy_above_hull_meV_per_atom": 15, "magnetic_order": "ferromagnetic"}, "notes_on_the_results": {"notes": ["With 2% less and more volume (steps of 0.02 in ln V), and the shape and atoms relaxed, in the same magnetic order, the pressure changes by +4.34 and −3.93 GPa, which is a bulk modulus of 207 GPa. Each 1% of volume changes a by 0.38% and c by 0.24%.", "The integral of the spin density's size, which is 0.11 μB per atom, changes by −13.81% when squeezed and by +14.95% when stretched, so d ln m/d ln V is 7.19. The net moment changes by −0.095 and +0.103 μB per formula unit.", "The remaining notes are on the crystal's structure and ground state.", "DFT often gives a metal weak moments that the real one lacks, so this one's may not be real."]}, "run_times": {"this_property": ["r²SCAN relaxation in a fixed cell, 5 runs (14 atoms, 576 k-points, spin-polarised): from 30 s (1 step) to 57 s (3 steps) on 16 vCPUs (Intel Xeon), summing to 4.0 min."]}}